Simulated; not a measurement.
{"what": "Decomposition of C2H6 in the gas", "formula": "C2H6", "about": "The first step by which one uncharged molecule falls into two, in the gas, which competes with atomic layer deposition. Routes of several steps, chains of radicals, reactions between molecules and those on surfaces weren't searched, and any of them can be far faster. The molecule is a precursor, a co-reactant or a possible by-product of a cycle that deposits a conductor, and may never have been made. Formulas show which atoms are joined, and no multiple bonds.", "method": {"program": "The DFT code, in Gaussian basis sets, with all electrons and scalar relativity (X2C), but for the values that are marked as in plane waves.", "search": "The learned potential OrbMol-v2 searched each species' shapes, conformers and spins. It also ranked the breaking of every bond outside a ring, and the usual eliminations, in which an atom or group moves through a ring of up to six to another that then leaves. It sought the saddles of up to six with low products. DFT followed the loss of each ligand from a metal, and what the potential found likeliest of the rest. Retro-ene steps, those that break two bonds of a ring, and most within one alkyl group weren't searched.", "structures": "The lowest few forms of each low spin, and the saddles, were relaxed in PBE0-D3(BJ), which also gave the harmonic vibrations. That used x2c-TZVPPall on C and H, and the energies' basis on other atoms.", "energies": "Single points on those structures, each with a search for lower electronic states, in x2c-TZVPPall (quadruple zeta from K on) with added diffuse functions, and with no counterpoise correction. Open shells are unrestricted, and so is a singlet where that lowers it. Each species has the spin that is lowest in ωB97M-V, which is the main method, and a saddle has the molecule's. ωB97M(2) is a double hybrid, which can fail badly for a partly filled d shell.", "CCSD(T)": "On restricted Hartree–Fock orbitals, in x2c-TZVPPall, plus MP2's change on going to x2c-QZVPPall with added diffuse functions. Hf to Hg instead have cc-pwCVTZ-PP and cc-pwCVQZ-PP, with core potentials. The valence is correlated, with any shells just under it. It isn't extrapolated to a complete basis.", "plane_waves": "Four functionals that are used on metals' surfaces are shown for comparison, and enter no rate. They are PAW single points on the same structures and spins, with 10 Å or more between periodic images, and cutoffs centred on 510 or 570 eV. RPBE has no dispersion, and optB88-vdW is close kin to rev-vdW-DF2, so their agreement shows little.", "thermal_terms": "An ideal gas of rigid rotors with unscaled harmonic vibrations, in one conformer. The entropy of modes under about 100 cm⁻¹ is damped by Grimme's formula. All the methods share these terms, and the spin–orbit shift.", "charges_and_bond_orders": "Intrinsic charges come from the DFT code's own form of intrinsic atomic orbitals, and bond orders are Wiberg–Mayer indices in similar orbitals.", "rates": "A channel with a saddle has transition-state theory's rate, with no tunnelling. One without is a rough ceiling, as no path was calculated: the equilibrium constant, times the rate at which its products would rejoin at every collision of hard spheres 5 Å across. That ceiling and kT/h cap every channel. A barrier to rejoining, a change of spin or the need to line up can make the real rate lower by powers of ten. Each is then slowed to 100 Pa of N2 by Lindemann and Hinshelwood's formula, with strong collisions and harmonic states. They're forward rates alone, and an error of 10 kJ/mol changes one 8-fold at 300 °C. The shared entropies' error can be tenfold too, and isn't in the spread."}, "check_against_measurements": "On 36 measured main-group bond enthalpies (nearly all to H, halogens or alkyls, and none of them to Ga or In), ωB97M-V is off by a mean of 10 kJ/mol (3.1%), and passes the marks that were set beforehand. Against 5 measured rates of silanes' and aluminium alkyls' eliminations at high pressure, the rates were off by a mean factor of 18.1 in ωB97M-V, 19.8 in PBE0-D3(BJ) and 86.0 in r²SCAN-D4. As free-energy barriers, in ωB97M-V, 8 differences between them of over 0.2 eV (0.68 on average) were 29% off, and 100% had the right sign. So ωB97M-V missed our pass mark (tenfold, with differences under 50% off and 85% right in sign). No transition metal's rate was checked, nor the slowing at low pressure.", "searched": {"starts_of_the_molecule": 16, "channels_ranked_by_the_learned_potential": 3, "saddles_sought": 1, "saddles_that_it_found": 0}, "doubts": ["Some of these results are doubtful; see the notes after them."], "channels": [{"reaction": "C2H6 → 2 CH3", "how": "a covalent bond breaks", "products_less_the_molecule": {"enthalpy_at_298_K_kJ_per_mol": {"ωB97M-V": 379.8, "PBE0-D3(BJ)": 372.0, "r²SCAN-D4": 343.5, "ωB97M(2)": 383.2, "CCSD(T)": 372.4}, "agreement": "They agree on its sign, and span 40 kJ/mol, or 10% of ωB97M-V's.", "the_same_in_plane_waves": {"rev-vdW-DF2": 375.3, "r²SCAN+rVV10": 344.9, "optB88-vdW": 366.0, "RPBE": 347.4}, "PBE0-D3(BJ)_entropy_at_298_K_and_1_bar_J_per_mol_K": 162}, "ceiling_on_the_forward_rate_at_300_°C": {"log10_per_s_in_100_Pa_of_N2": {"ωB97M-V": -17.4, "PBE0-D3(BJ)": -16.8, "r²SCAN-D4": -14.6, "ωB97M(2)": -17.6, "CCSD(T)": -16.8}, "in_ωB97M-V": {"at_high_pressure": {"log10_per_s": -16.2, "Arrhenius_energy_kJ_per_mol": 383, "log10_of_the_prefactor_per_s": 18.7}, "log10_of_the_share_of_10_Pa_of_this_reactant_that_this_step_alone_would_split_at_equilibrium": -11.3}}}, {"reaction": "C2H6 → C2H5 + H", "how": "a covalent bond breaks", "products_less_the_molecule": {"enthalpy_at_298_K_kJ_per_mol": {"ωB97M-V": 421.2, "PBE0-D3(BJ)": 406.8, "r²SCAN-D4": 399.5, "ωB97M(2)": 424.7, "CCSD(T)": 421.8}, "agreement": "They agree on its sign, and span 25 kJ/mol, or 6% of ωB97M-V's.", "the_same_in_plane_waves": {"rev-vdW-DF2": 418.2, "r²SCAN+rVV10": 399.4, "optB88-vdW": 414.0, "RPBE": 395.8}, "PBE0-D3(BJ)_entropy_at_298_K_and_1_bar_J_per_mol_K": 143}, "ceiling_on_the_forward_rate_at_300_°C": {"log10_per_s_in_100_Pa_of_N2": {"ωB97M-V": -20.9, "PBE0-D3(BJ)": -19.7, "r²SCAN-D4": -19.1, "ωB97M(2)": -21.1, "CCSD(T)": -20.9}, "in_ωB97M-V": {"at_high_pressure": {"log10_per_s": -20.2, "Arrhenius_energy_kJ_per_mol": 424, "log10_of_the_prefactor_per_s": 18.4}, "log10_of_the_share_of_10_Pa_of_this_reactant_that_this_step_alone_would_split_at_equilibrium": -13.4}}}, {"reaction": "C2H6 → C2H4 + H2", "how": "an elimination", "products_less_the_molecule": {"enthalpy_at_298_K_kJ_per_mol": {"ωB97M-V": 142.3, "PBE0-D3(BJ)": 156.8, "r²SCAN-D4": 146.1, "ωB97M(2)": 143.8, "CCSD(T)": 136.9}, "agreement": "They agree on its sign, and span 20 kJ/mol, or 14% of ωB97M-V's.", "the_same_in_plane_waves": {"rev-vdW-DF2": 130.2, "r²SCAN+rVV10": 147.0, "optB88-vdW": 126.4, "RPBE": 126.4}, "PBE0-D3(BJ)_entropy_at_298_K_and_1_bar_J_per_mol_K": 122}, "saddle": "In 48 tries the learned potential found no saddle that joins these, which doesn't show that there is none. It has no rate."}], "these_channels_together": {"conditions": "10 Pa of the vapour in 100 Pa of N2. In ωB97M-V at 300 °C the fastest is C2H6 → 2 CH3, which has only a ceiling. It's for single molecules, with no oligomer counted.", "fastest_of_them_at_300_°C": "the same in every method", "log10_of_the_ceiling_on_the_forward_rate_per_s": {"100 °C": {"ωB97M-V": -35.4, "PBE0-D3(BJ)": -34.4, "r²SCAN-D4": -30.7, "ωB97M(2)": -35.8, "CCSD(T)": -34.4}, "200 °C": {"ωB97M-V": -24.4, "PBE0-D3(BJ)": -23.7, "r²SCAN-D4": -20.9, "ωB97M(2)": -24.8, "CCSD(T)": -23.7}, "300 °C": {"ωB97M-V": -17.4, "PBE0-D3(BJ)": -16.8, "r²SCAN-D4": -14.6, "ωB97M(2)": -17.6, "CCSD(T)": -16.8}, "400 °C": {"ωB97M-V": -12.5, "PBE0-D3(BJ)": -12.0, "r²SCAN-D4": -10.2, "ωB97M(2)": -12.7, "CCSD(T)": -12.0}}, "spread_across_methods_in_powers_of_ten": {"100 °C": 5.1, "200 °C": 3.9, "300 °C": 3.1, "400 °C": 2.5}, "°C_at_which_the_ceiling_on_the_forward_rate_reaches_0.01_per_s": {"ωB97M-V": "over 800", "PBE0-D3(BJ)": "over 800", "r²SCAN-D4": 745, "ωB97M(2)": "over 800", "CCSD(T)": "over 800"}, "°C_at_which_C2H6 → 2 CH3_alone_would_split_1%_of_10_Pa_of_its_reactant_at_equilibrium": {"ωB97M-V": "over 800", "PBE0-D3(BJ)": "over 800", "r²SCAN-D4": "over 800", "ωB97M(2)": "over 800", "CCSD(T)": "over 800"}}, "species": [{"species": "C2H6", "spin_in_ωB97M-V": "singlet", "in_PBE0-D3(BJ)": {"bond_lengths_Å": {"C–H": [1.09], "C–C": [1.52]}, "dipole_moment_D": 0.0, "highest_filled_level_eV": -9.56, "orbital_gap_eV": 9.49, "zero_point_energy_kJ_per_mol": 196.1, "entropy_at_298_K_J_per_mol_K": 228, "atoms_Å": "C 0.000 0.000 0.000; H -0.835 0.075 -0.699; H 0.750 -0.650 -0.455; H 0.440 0.995 0.092; C -0.451 -0.534 1.348; H -0.893 -1.528 1.256; H -1.201 0.117 1.803; H 0.384 -0.609 2.047"}}, {"species": "CH3", "spin_in_ωB97M-V": "doublet", "in_PBE0-D3(BJ)": {"bond_lengths_Å": {"C–H": [1.08]}, "atoms_Å": "C 0.000 0.000 0.000; H 0.208 0.568 0.894; H -0.318 -1.029 0.076; H 0.110 0.460 -0.970"}}, {"species": "C2H5", "spin_in_ωB97M-V": "doublet", "in_PBE0-D3(BJ)": {"bond_lengths_Å": {"C–H": [1.08, 1.09, 1.1], "C–C": [1.48]}, "atoms_Å": "C 0.000 0.000 0.000; H -0.534 0.409 0.847; H -0.582 -0.301 -0.861; C 1.445 -0.302 0.085; H 1.968 0.394 0.744; H 1.925 -0.270 -0.895; H 1.629 -1.309 0.488"}}, {"species": "H", "spin_in_ωB97M-V": "doublet"}, {"species": "C2H4", "spin_in_ωB97M-V": "singlet", "in_PBE0-D3(BJ)": {"bond_lengths_Å": {"C–H": [1.08], "C–C": [1.32]}, "atoms_Å": "C 0.000 0.000 0.000; H 0.339 -0.491 0.905; H 0.673 0.726 -0.442; C -1.177 -0.274 -0.539; H -1.516 0.216 -1.444; H -1.849 -1.000 -0.097"}}, {"species": "H2", "spin_in_ωB97M-V": "singlet", "in_PBE0-D3(BJ)": {"bond_lengths_Å": {"H–H": [0.74]}, "atoms_Å": "H 0.000 0.000 0.000; H -0.017 0.678 -0.309"}}], "relaxed_again_in_plane_waves": {"method": "From the same search, relaxed in rev-vdW-DF2 with the spin held, and with vibrations by finite differences. Its entropy is harmonic, at 1 bar, with softer modes raised to 50 cm⁻¹.", "species": [{"species": "C2H6", "in_rev-vdW-DF2": {"spin": "singlet", "entropy_at_298_K_J_per_mol_K": 228, "wavenumbers_cm⁻¹_(imaginary_as_negative)": "302 801 802 985 1182 1183 1365 1374 1454 1454 1457 1457 2945 2948 2994 2995 3019 3020"}}]}, "notes_on_the_results": {"doubts": ["The total lacks C2H6 → C2H4 + H2, which has no rate but may be faster."]}, "run_times": ["search over shapes, conformers and spins, with the learned potential OrbMol-v2, 5 runs (2 to 8 atoms): 13 to 16 s each on 4 vCPUs (AMD EPYC, Intel Xeon).", "rev-vdW-DF2 relaxations and vibrations in plane waves, in the DFT code (8 atoms): 253 s on 8 vCPUs (AMD EPYC).", "single points in four functionals in plane waves, in the DFT code, 7 runs (1 to 8 atoms): 44 to 75 s each on 8 vCPUs (AMD EPYC).", "PBE0-D3(BJ) relaxations and vibrations, in the DFT code, 6 runs (1 to 8 atoms): 3 to 25 s each on 4 vCPUs (AMD EPYC).", "single points in four functionals, with PBE0's charges and bond orders, in the DFT code, 6 runs (1 to 8 atoms): 4 to 17 s each on 4 vCPUs (AMD EPYC).", "survey of the ways to fall apart, with the learned potential OrbMol-v2 (8 atoms): 23 s on 4 vCPUs (AMD EPYC).", "CCSD(T) in a triple-zeta basis, and MP2 in a quadruple-zeta one, in the DFT code, 6 runs (1 to 8 atoms): 2 to 9 s each on 4 vCPUs (AMD EPYC).", "search for a saddle point, with the learned potential OrbMol-v2 (8 atoms): 187 s on 4 vCPUs (Intel Xeon)."]}